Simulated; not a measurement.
{"formula": "Hf3Zr3FeSn2", "space_group": "P-62m", "property": "relaxed structure and formation energy", "method": {"name": "r²SCAN", "program": "dft", "known_error": "On magnetic metals in our tests, it missed measured formation enthalpies by 0.08 eV per atom and volumes by 2% on average. Its competing phases and elements may have used any of our builds. Put on one zero, their energies agreed within 0.13 meV per atom in nine of ten, but about one magnetic run in fifty ended in another state."}, "notes": ["A learned potential took the relaxation's first steps, and DFT finished it. No distortion of lower symmetry was looked for, except any that an order of spins or orbitals brings, so the crystal may be unstable against one.", "The values with spin–orbit coupling rest on a further run, with no atom moved and the spins started along c. All the others leave it out.", "The hull is built from a list of measured and predicted phases of these elements, in the same method. Most of those were relaxed by a learned potential and then loosely by DFT, which in a few left the potential's cell as it was.", "In our tests the cohesive energies of 22 transition metals missed by 0.4 eV per atom on average, and a compound carries its elements' errors in proportion.", "The states at the Fermi level are averaged over about 0.1 eV.", "Our list of phases has no other structure of this formula, so none was compared.", "r²SCAN puts the magnetic metals Cr, Fe and Co too low in energy beside many of their compounds, so one that has been made can seem unstable, most of all where that element is among its competing phases. In our tests, the formation energies of CoSb, Co₂P, Zr₂Co, HfCo₂, FeGe, FeSi and Cr₃Si lay about 0.1 to 0.2 eV per atom above measured ones, but those of Pt's alloys with Cr or Fe (CrPt₃, FePt, FePt₃ and Fe₃Pt) lay about as far below. r²SCAN puts grey tin, the reference for Sn, about 0.1 eV per atom too far below white tin, the metal (against the real difference in Mehl et al., arXiv:2010.07168). So a metal's formation energy can be about 0.1 eV too high for each Sn atom, as our fit to measured intermetallics also finds, with a wide scatter. That changes its energy above the hull only where elemental Sn is a competing phase.", "r²SCAN can give a metal moments that are too large, or that the real one lacks, and can choose the wrong order."], "caution": "Some of these results are doubtful; see the notes after them.", "values": {"formation_energy_eV_per_atom": -0.315, "energy_above_hull_meV_per_atom": 92, "cohesive_energy_eV_per_atom": 5.58, "band_gap_eV": 0.0, "states_at_fermi_level_per_eV_per_atom": 0.82, "unenhanced_sommerfeld_coefficient_mJ_per_K2_per_mol_of_atoms": 1.93, "density_g_per_cm3": 9.64, "volume_Å3_per_atom": 21.1, "magnetic_order": "ferromagnetic", "kind_of_order_is_decided_in_this_method": false, "net_moment_μB_per_formula_unit": 0.96, "formation_energy_with_spin_orbit_eV_per_atom": -0.317, "band_gap_with_spin_orbit_eV": 0.0, "states_at_fermi_level_with_spin_orbit_per_eV_per_atom": 0.82, "dimensions_of_bonding": 3, "is_polar": false, "nearest_neighbours_Å": {"Zr–Fe": 2.61, "Hf–Sn": 3.01}, "neighbours": {"Hf": "4 Sn at 3.01 Å, 1 Fe at 3.10 Å, 6 Zr (4 at 3.21 and 2 at 3.39 Å) and 2 Hf at 3.43 Å", "Zr": "2 Fe at 2.61 Å (82° apart), 2 Sn at 3.08 Å, 6 Hf (4 at 3.21 and 2 at 3.39 Å) and 4 Zr (2 at 3.41 and 2 at 3.43 Å)", "Fe": "6 Zr at 2.61 Å and 3 Hf at 3.10 Å", "Sn": "6 Hf at 3.01 Å, 3 Zr at 3.08 Å and 2 Sn at 3.43 Å"}, "shortest_distances_of_other_pairs_Å": {"Fe–Fe": 3.43}, "lowest_mixture_of_other_formulas": [{"formula": "Zr5Sn3", "space_group": "P6_3/mcm", "share_of_atoms": 0.474, "formation_energy_eV_per_atom": -0.633, "structure_is_from": "the Materials Project"}, {"formula": "Hf", "share_of_atoms": 0.241}, {"formula": "HfFe2", "space_group": "Fd-3m", "share_of_atoms": 0.167, "formation_energy_eV_per_atom": -0.256, "structure_is_from": "the Materials Project"}, {"formula": "Hf5Zr5Sn6", "space_group": "Amm2", "share_of_atoms": 0.118, "formation_energy_eV_per_atom": -0.545, "structure_is_from": "Alexandria"}], "energy_above_that_mixture_meV_per_atom": 92}, "structure": {"cell": {"a": 7.998, "c": 3.428}, "sites": [["Hf", "3f", 0.3878, 0, 0], ["Zr", "3g", 0.7542, 0, 0.5], ["Fe", "1a", 0, 0, 0], ["Sn", "2d", "1/3", "2/3", 0.5]], "relaxed_in": "r²SCAN", "before_relaxation": {"source": "a calculated one from the Open Quantum Materials Database", "space_group": "P-62m", "cell": {"a": 8.015, "c": 3.416}, "sites": [["Hf", "3f", 0.3868, 0, 0], ["Zr", "3g", 0.7568, 0, 0.5], ["Fe", "1a", 0, 0, 0], ["Sn", "2d", "1/3", "2/3", 0.5]]}}, "notes_on_the_results": {"notes": ["Another state ties with parallel spins, which are shown by convention.", "The formation energy is relative to hcp Hf, ω-Zr (lower in r²SCAN than its usual form), ferromagnetic bcc Fe and grey Sn.", "The magnetic order is undecided, since the lowest states are too close to rank with confidence."]}, "run_times": {"relaxation_and_ground_state": ["The learned potential PET-OMat, first guess at the structure, which DFT may not use (9 atoms): 5 s on 4 vCPUs (AMD EPYC).", "r²SCAN single point, 10 runs: from 11 s (9 atoms, 63 k-points, spin-polarised) to 2.4 min (18 atoms, 5×5×5 k-mesh, spin-polarised, light settings) on 4 vCPUs, summing to 11 min.", "r²SCAN single point, 8 runs (spin-polarised): from 20 s (18 atoms, 5×5×5 k-mesh, light settings) to 4.1 min (36 atoms, 144 k-points, light settings) on 16 vCPUs, summing to 12 min.", "r²SCAN relaxation, 3 runs (spin-polarised): from 15 s (9 atoms, 275 k-points, 5 steps) to 97 s (18 atoms, 270 k-points, 5 steps) on 16 vCPUs, summing to 2.6 min.", "r²SCAN single point with band energies (9 atoms, 540 k-points, bands at 140 k-points, spin-polarised): 56 s on 16 vCPUs (Intel Xeon).", "r²SCAN single point with density of states (9 atoms, 144 k-points, 1,152-point k-mesh for the density of states, spin-polarised): 42 s on 16 vCPUs (Intel Xeon).", "r²SCAN+SOC single point with density of states (9 atoms, 144 k-points, 1,152-point k-mesh for the density of states): 75 s on 16 vCPUs (Intel Xeon).", "Together these used 5.4 vCPU-hours."]}}